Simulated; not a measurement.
{"formula": "Pt2Au2Zn3", "space_group": "C2/m", "property": "optical response and colour of a metal", "method": {"name": "r²SCAN", "program": "dft", "known_error": "In our tests on 21 metals, its reflectance near 633 nm missed the measured one by 4 percentage points in the median, but by 19 to 28 in copper, TiN and AuAl₂, and in an earlier test by 38 in VN."}, "notes": ["The spectrum is that of independent particles, without local fields or spin–orbit coupling. The free electrons' damping isn't calculated, but taken as 0.1 eV. The transitions between bands are smeared by 0.1 eV, and their lifetimes, which would smooth peaks and dips, are left out.", "A reflectance is a flat surface's at normal incidence, and the colour is that of its mirror reflection in daylight. They and ε are means over polarisations. The film is free-standing and has that mean ε, and the sunlight is AM1.5G. The sphere is far smaller than the wavelength, and a value for a range is a mean over photon energy.", "r²SCAN puts the filled d bands of Au too high, so any transitions from them begin too low, in a true metal by some tenths of an eV.", "The lowest plasmon is taken as the first energy at which ε₁ rises through zero with an ε₂ under 2, or under 5 if that zero is sharp."], "structure": {"cell": {"a": 8.108, "b": 4.098, "c": 7.564, "beta": 116.27}, "sites": [["Pt", "4i", 0.2153, 0, 0.3694], ["Au", "4i", 0.2526, 0, 0.8656], ["Zn", "2a", 0, 0, 0], ["Zn", "4i", 0.494, 0, 0.2962]], "relaxed_in": "r²SCAN", "starting_structure": "a calculated one from the Alexandria database"}, "values": {"unscreened_plasma_energy_of_free_electrons_eV": 6.76, "least_unscreened_plasma_energy_over_polarisations_eV": 6.13, "polarisation_of_plasmon_and_onset": "in the direction in which the crystal conducts best", "lowest_plasmon_eV": null, "interband_onset_eV": null, "reflectance_percent": {"450 nm": 52, "550 nm": 57, "633 nm": 59, "650 nm": 60}, "permittivity_at_633_nm": {"ε1": -6.4, "ε2": 15}, "interband_ε2": {"0.5 eV": 38, "0.75 eV": 41, "1 eV": 24, "1.25 eV": 21, "1.5 eV": 15, "2 eV": 15, "3 eV": 11, "5 eV": 5.9}, "plasmonic_quality_−ε1/ε2_at_633_nm": 0.42, "colour_CIELAB": {"L*": 80, "a*": -1, "b*": 5, "C*": 5}, "sunlight_absorbed_by_an_opaque_piece_percent": 32, "daylight_through_a_10_nm_film_percent": 28, "width_of_hyperbolic_range_eV": 0.0, "absorption_of_a_small_sphere_in_water_um2_per_um3": {"400 to 700 nm": 20, "700 to 1350 nm": 4.9}, "mean_interband_ε2_from_800_to_2500_nm": 27}, "ground_state": {"method": "r²SCAN", "program": "dft", "energy_above_hull_meV_per_atom": 99, "magnetic_order": "none"}, "notes_on_the_results": {"notes": ["The free electrons' plasma energy is 6.76 eV (7.4 nearly perpendicular to the bc plane, 6.7 along b and 6.1 at 3° from c). The plasmon is given for light polarised in the direction in which the crystal conducts best. That polarisation's ε₁ first rises through zero at 8.28 eV, but with an ε₂ of 3.2 that is too damped to count as a plasmon. With such a loss a zero counts only if its width is under a fifth of its energy, and this one's width is 7.00 eV. That polarisation has no plasmon up to 24 eV.", "For light polarised in the direction in which the crystal conducts best, the ε₂ of the transitions between bands is already over 1 at 0.3 eV, the lowest energy that is looked at, so no onset is given.", "At 633 nm, depending on the polarisation, the reflectance runs from 57 to 60%, a contrast of 3 points.", "The absorption of a small sphere of it in water has no strong, clear peak between 0.5 and 5 eV, but rises to 82 μm² per μm³ by 5 eV. The sphere's plasmon needs ε₁ near −3.5 and a small ε₂.", "From 2.85 eV to 3.07 eV, ε₁ is negative for one polarisation and positive for another. But to count as hyperbolic it has to be larger in size than ε₂ in both, and no such range is 0.05 eV wide. Within that stretch it comes nearest at 2.96 eV, where ε is −5.5 + 10i at 45° from a and 0.87 + 12i along b."]}, "run_times": {"this_property": ["r²SCAN single point with independent-particle optics (7 atoms, 576 k-points, 288-point k-mesh for the optics, 102 bands, k·p interpolation between the k-points): 2.1 min on 4 vCPUs (Intel Xeon)."]}}